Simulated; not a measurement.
{"formula": "Sr2ScO3Cl", "space_group": "P4/nmm", "property": "electronic permittivity and Born charges", "method": {"name": "HSE06 perturbation theory, with the ions held, on the structure from r²SCAN", "program": "dft", "known_error": "In our tests of HSE06 on 19 crystals without moments, the electronic permittivity was typically 2% from the measured one, and at worst 35% too low."}, "notes": ["The indices and the reflectance, at normal incidence, hold well below the gap and above the vibrations, and the polarisability is by Clausius and Mossotti's relation. A single permittivity is a mean over directions, and the single index and the reflectance follow from the mean electronic permittivity. The principal indices are listed lowest first, and the birefringence is their spread.", "Tensors have x along a and y in the plane of a and b, and a Born tensor is that of the atom at its site's listed position, with a row for each direction of the field. An element's sites are numbered in the structure's order.", "The structure's stability wasn't tested in HSE06.", "The remaining notes are on the crystal's structure and ground state.", "The gap in r²SCAN is typically 20 to 30% too narrow, by our tests."], "structure": {"origin_choice": 2, "cell": {"a": 4.08, "c": 14.119}, "sites": [["Sr", "2c", 0.25, 0.25, 0.0958], ["Sr", "2c", 0.25, 0.25, 0.3474], ["Sc", "2c", 0.25, 0.25, 0.7863], ["O", "2c", 0.25, 0.25, 0.926], ["O", "4f", 0.75, 0.25, 0.2366], ["Cl", "2c", 0.25, 0.25, 0.5753]], "relaxed_in": "r²SCAN", "starting_structure": "a calculated one from the Open Quantum Materials Database"}, "values": {"electronic_permittivity": 3.43, "refractive_index": 1.85, "principal_refractive_indices": [1.85, 1.852, 1.852], "birefringence": 0.002, "reflectance_below_the_gap": 0.089, "electronic_polarisability_Å3_per_formula_unit": 12.5, "electronic_permittivity_tensor": [[3.43, 0, 0], [0, 3.43, 0], [0, 0, 3.42]], "born_charges_e": [{"site": "Sr1", "mean": 2.39, "tensor": [[2.3, 0, 0], [0, 2.3, 0], [0, 0, 2.58]]}, {"site": "Sr2", "mean": 2.48, "tensor": [[2.47, 0, 0], [0, 2.47, 0], [0, 0, 2.51]]}, {"site": "Sc", "mean": 3.57, "tensor": [[3.85, 0, 0], [0, 3.85, 0], [0, 0, 2.99]]}, {"site": "O1", "mean": -2.24, "tensor": [[-1.82, 0, 0], [0, -1.82, 0], [0, 0, -3.09]]}, {"site": "O2", "mean": -2.45, "tensor": [[-2.12, 0, 0], [0, -3.49, 0], [0, 0, -1.75]]}, {"site": "Cl", "mean": -1.29, "tensor": [[-1.2, 0, 0], [0, -1.2, 0], [0, 0, -1.49]]}]}, "ground_state": {"method": "r²SCAN", "program": "dft", "energy_above_hull_meV_per_atom": 0, "magnetic_order": "none"}, "run_times": {"this_property": ["HSE06 single point (14 atoms, 16 k-points): 13 s on 16 vCPUs (Intel Xeon).", "HSE06 DFPT permittivity and Born charges with their ground state (14 atoms, 16 k-points, 72-point k-mesh for the field's response in a reduced basis, 128-point k-mesh for the sum of the electric susceptibility, 9-point k-mesh for the exact exchange in that response): 20 min on 16 vCPUs (Intel Xeon).", "Together these used 5.4 vCPU-hours."]}}